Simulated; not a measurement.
{"formula": "C7H7NO5U", "space_group": "P-1", "property": "surface energy and band edges", "of": {"face": "(0 1 -2)", "termination": "H (out of O2H3), with O2H2 (out of O2H3) at 0.33 Å and C at 0.74 Å beneath it as cut"}, "method": {"name": "r²SCAN+rVV10 on a slab, with HSE06 for the band edges that are marked so", "program": "dft", "known_error": "In our tests on ten faces, ionisation energies were on average 0.4 eV off in HSE06 and 0.8 in r²SCAN, and up to 1.1 and 1.7 too low (MgO), and seven faces' affinities 0.3 and 0.4 eV off on average, and up to 0.9 and 1.2; the surface energy is untested."}, "notes": ["Layers, chains or molecules can stay where the learned potential left them, with forces under the limit, so the outer atoms' moves are unsure.", "The cut isn't flat, but goes round some atoms.", "The cut breaks no bond between nearest neighbours.", "The slab is bare and stoichiometric. A learned potential (PET-OMat) chose its cut and starting positions, from which r²SCAN+rVV10 relaxed it, with its middle held. A reconstruction may have been missed.", "The remaining notes are on the crystal's structure and ground state.", "The gap in r²SCAN+rVV10 is typically 20 to 30% too narrow, by our tests.", "With spin–orbit coupling a gap in r²SCAN+rVV10 is usually too narrow, so it needn't be nearer the real one than the gap without."], "structure": {"cell": {"a": 6.4, "b": 8.098, "c": 8.912, "alpha": 90.05, "beta": 96.66, "gamma": 110.37}, "sites": [["N", "2i", 0.0812, 0.4836, 0.2468], ["H", "2i", 0.0506, 0.289, 0.9159], ["H", "2i", 0.092, 0.0725, 0.2552], ["H", "2i", 0.208, 0.0838, 0.5256], ["H", "2i", 0.2851, 0.9898, 0.8982], ["H", "2i", 0.3117, 0.3789, 0.348], ["H", "2i", 0.3345, 0.4311, 0.9579], ["H", "2i", 0.4111, 0.7377, 0.9612], ["U", "2i", 0.3172, 0.7866, 0.3849], ["C", "2i", 0.0258, 0.1763, 0.2284], ["C", "2i", 0.1169, 0.5484, 0.8389], ["C", "2i", 0.1505, 0.3478, 0.2794], ["C", "2i", 0.1809, 0.8573, 0.8576], ["C", "2i", 0.188, 0.3937, 0.873], ["C", "2i", 0.2388, 0.3181, 0.7316], ["C", "2i", 0.2528, 0.7175, 0.8921], ["O", "2i", 0.0817, 0.2538, 0.6252], ["O", "2i", 0.3053, 0.9034, 0.216], ["O", "2i", 0.3173, 0.0252, 0.5292], ["O", "2i", 0.3217, 0.6555, 0.5449], ["O", "2i", 0.4358, 0.3212, 0.7294]], "relaxed_in": "r²SCAN+rVV10", "starting_structure": "a measured one from the Crystallography Open Database", "slab": {"atoms": 210, "thickness_A": 19.5, "surface_cell": {"a": 6.4, "b": 17.23, "gamma": 89.1}}}, "values": {"surface_energy_J_per_m2": 0.16, "ionisation_energy_eV": 6.69, "electron_affinity_eV": 4.39, "ionisation_energy_hse06_eV": 7.26, "electron_affinity_hse06_eV": 3.42, "gap_at_face_eV": 2.31, "tensile_surface_stress_averaged_over_directions_N_per_m": 0.1, "outer_atoms_move_out_from_slab_middle_A": {"H": 0.01}}, "ground_state": {"method": "r²SCAN+rVV10", "program": "dft", "energy_above_hull_meV_per_atom": 173, "magnetic_order": "none"}, "notes_on_the_results": {"notes": ["The band edges in HSE06 rest on its gap for the crystal, of 3.84 eV. Spin–orbit coupling, which is left out, may narrow this gap, as it does those of UO₃'s forms by 0.4 to 1.0 eV (Wei et al., 2025). Without it, HSE06's gaps for four of those are 0.3 to 1.3 eV wider than the measured ones. A uranyl group also absorbs light from about 2.5 eV (Skrodzki et al., 2018, Sci. Rep. 8, 11629), by an excitation within the group, which a band gap leaves out.", "The values leave out spin–orbit coupling, which takes the crystal's gap from 2.31 to 2.00 eV, and can move both band edges."]}, "run_times": {"this_property": ["The learned potential PET-OMat, first guess at the structure, which DFT may not use (42 atoms): 18 s on 4 vCPUs (AMD EPYC).", "The learned potential PET-OMat, screening and relaxations of candidate slabs, 4 runs: from 4.1 min (at most 128 atoms, 1 face) to 23 min (at most 128 atoms, 13 faces) on 16 vCPUs (AMD EPYC), summing to 41 min.", "r²SCAN+rVV10 relaxation in a fixed cell, 6 runs (cell with vacuum): from 50 s (84 atoms, 6 k-points, 11 steps) to 2.7 min (210 atoms, 3 k-points, 12 steps) on 16 vCPUs (AMD EPYC), summing to 11 min.", "r²SCAN+rVV10 single point, 12 runs: from 13 s (42 atoms, 36 k-points) to 2.1 min (210 atoms, 8 k-points, cell with vacuum) on 16 vCPUs (AMD EPYC), summing to 6.9 min.", "r²SCAN+rVV10 single point with band energies, 5 runs: from 10 s (42 atoms, 24 k-points, bands at 1 k-point) to 3.1 min (210 atoms, 8 k-points, bands at 17 k-points, cell with vacuum) on 16 vCPUs (AMD EPYC), summing to 5.7 min.", "HSE06 single point (42 atoms, 24 k-points): 1.7 min on 32 vCPUs (AMD EPYC).", "HSE06 single point, 3 runs (cell with vacuum): from 17 min to 47 min (both of those: 84 atoms, 4 k-points) on 16 vCPUs (AMD EPYC), summing to 89 min.", "Together these used 42 vCPU-hours.", "These runs were for 3 cuts of its faces together."]}}